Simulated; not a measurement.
{"formula": "AuAlSe2", "space_group": "Ibam", "property": "point defect", "of": {"defect": "Si on Al's site"}, "method": {"name": "DD-RSH-CAM supercell at one k-point, with the atoms held where r²SCAN+rVV10 left them after a search in PBEsol, and corrected for its size", "program": "VASP 6.6.1, with our DFT code for the band gap and the permittivities, and pydefect 0.10.1 for the correction", "known_error": "Seventeen donors' levels were 0.19 eV from measured ones on average, but the six deeper than 0.1 eV were 0.4 off and the worst 1.7."}, "notes": ["Charges from +1 to −1 were calculated, in a supercell of 48 atoms whose images lie 11.3 Å apart. There, at one mean-value k-point, away from Γ, VASP relaxed ten defect structures with PBEsol, and then, with r²SCAN+rVV10, the best at each charge that the defect held. A relaxation stops, often at its first step in the second functional, once it is predicted to gain under 4 meV more in the first or 8 meV in the second, and that gain is counted. One that runs out of steps may have up to 50 meV left. The size correction (after Kumagai and Oba) uses a static permittivity of 5.9 to 9.5 by axis.", "Only the nearest neighbours are listed, so longer bonds may be left out.", "The remaining notes are on the crystal's structure and ground state.", "The gap in r²SCAN+rVV10 is typically 20 to 30% too narrow, by our tests.", "With spin–orbit coupling a gap in r²SCAN+rVV10 is usually too narrow, so it needn't be nearer the real one than the gap without."], "caution": "The crystal's structure or ground state is in some doubt; see the notes after the results.", "structure": {"cell": {"a": 6.598, "b": 9.407, "c": 6.189}, "sites": [["Au", "4c", 0, 0, 0], ["Al", "4b", 0.5, 0, 0.25], ["Se", "8j", 0.1911, 0.3551, 0]], "relaxed_in": "r²SCAN+rVV10", "starting_structure": "a guess, made by putting other elements into another crystal's structure, and relaxing or resizing it with learned potentials"}, "values": {"host_band_gap_eV": 2.47, "stable_charges": [1, -1], "further_charges_may_be_stable": true, "transition_levels": [{"charges": "+1/-1", "above_valence_band_eV": 1.61, "below_conduction_band_eV": 0.86}]}, "ground_state": {"method": "r²SCAN+rVV10", "program": "our DFT code", "energy_above_hull_meV_per_atom": 1, "magnetic_order": "none"}, "notes_on_the_results": {"notes": ["VASP then ran DD-RSH-CAM on three of the defect's structures and on the perfect cell, with the atoms held. Those are the states that were stable in r²SCAN or might become so, and the hybrid hasn't tested any other charge. The valence-band top is the perfect cell's highest level, moved by r²SCAN's step from its k-point to the true top, and the gap of 2.5 eV is DD-RSH-CAM's by our DFT code. These values leave out spin–orbit coupling, which narrows the ground state's gap by 0.13 eV. DD-RSH-CAM's share of exact exchange falls from 100% at short range to 15% at long range, which is the inverse of the crystal's electronic permittivity, and is half way between at 0.4 Å. Where a band edge is made of d levels whose shell isn't full, DD-RSH-CAM's gap can be far too wide: by 1 to 3 eV in the monoxides from MnO to NiO (Liu et al., 2020, J. Phys.: Condens. Matter 32, 015502). In our tests it is 0.7 eV too wide in TiO₂, whose shell is empty, and in LiCoO₂, whose cobalt has no moment, it is 6.5 eV where HSE06 gives 4.2.", "As the Fermi level rises through the gap, the defect's charge goes from +1 to −1. (+1/−1) lies 1.61 eV above the valence-band top and 0.86 eV below the conduction-band bottom. It takes more than one electron at once, but there the charge 0 lies 0.02 eV higher, so near that a negative U isn't shown.", "Counting from the valence-band top, the study from r²SCAN+rVV10's energies, in HSE06's gap of 2.0 eV, has (+1/0) at 1.20 eV; (0/−1) at 1.27 eV. That puts (+1/0) 0.83 eV and (0/−1) 0.76 eV below HSE06's conduction-band bottom.", "At a charge of +1, it has 4 Se at 2.32 Å, where Al had 4 Se at 2.42 Å. At a charge of −1, it has 4 Se at 2.52 to 2.75 Å and 1 Al at 3.07 Å, where Al had 4 Se at 2.42 Å and 1 Al at 3.09 Å, and lies 0.6 Å off the site.", "The remaining notes are on the crystal's structure and ground state.", "Only estimates put some other structures of this formula higher, so one may still be lower. They rest partly on a stored DFT result in our DFT code's r²SCAN+D4, shifted by a fit to the scale of our DFT code's r²SCAN+rVV10, and partly on a structure that a learned potential relaxed, and DFT didn't."]}, "run_times": {"this_property": ["Our DFT code, r²SCAN DFPT permittivity and Born charges with their ground state (8 atoms, 72 k-points, further k-points of its own for the field's response): 27 s on 16 vCPUs (AMD EPYC).", "Our DFT code, RPA@r²SCAN dielectric matrix at one q-point with its ground state (8 atoms, 4 k-points, 801 empty bands, 150 eV screening cutoff): 8 s on 16 vCPUs (AMD EPYC).", "Our DFT code, DD-RSH-CAM single point (8 atoms, 48 k-points): 32 s on 16 vCPUs (Intel Xeon).", "Our DFT code, DD-RSH-CAM's screened stand-in single point with band energies (8 atoms, 48 k-points, bands at 2 k-points): 61 s on 16 vCPUs (Intel Xeon).", "Our DFT code, r²SCAN single point, 2 runs (8 atoms): 5 s (48 k-points) and 9 s (192 k-points) on 4 vCPUs (AMD EPYC).", "Our DFT code, r²SCAN single point with band energies, 5 runs (8 atoms, 48 k-points): from 5 s (bands at 7 k-points) to 16 s (bands at 76 k-points) on 4 vCPUs (AMD EPYC), summing to 38 s.", "Our DFT code, HSE06 single point with band energies (8 atoms, 48 k-points, bands at 2 k-points): 20 s on 16 vCPUs (AMD EPYC).", "Our DFT code, r²SCAN single point with band energies (8 atoms, 5×5×5 k-mesh, bands at 4 k-points): 9 s on 4 vCPUs (Intel Xeon).", "Our DFT code, r²SCAN DFPT Γ-point phonons, permittivity and Born charges with their ground state (8 atoms, 72 k-points, further k-points of its own for the field's response): 40 s on 16 vCPUs (Intel Xeon).", "pydefect, finite-size charge corrections, 11 runs: 2 to 4 s each on 4 vCPUs (Intel Xeon), summing to 35 s.", "Its runs, timed or not, include those on the perfect crystal, and the semilocal search for the defect's structures."]}}